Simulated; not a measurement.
{"formula": "C16H12NiO12", "space_group": "P-1", "property": "relaxed structure and formation energy", "method": {"name": "r²SCAN+rVV10", "program": "dft", "known_error": "On molecular and organic crystals with hydrogen in our tests, none with a Hubbard U, it put 14 formation energies 0.1 eV per atom below their measured enthalpies, and made volumes 5% too small, on average. Its competing phases and elements may have used one too. Put on one zero, their energies agreed within 0.13 meV per atom in nine of ten, but about one magnetic run in fifty ended in another state."}, "notes": ["The hull is built from a list of measured and predicted phases of these elements, in the same method. Most of those were relaxed by a learned potential and then loosely by DFT, which in a few left the potential's cell as it was.", "In our tests the cohesive energies of 22 transition metals missed by 0.4 eV per atom on average, and a compound carries its elements' errors in proportion.", "The formation energy leaves out zero-point energy, which matters with so much hydrogen.", "An organic compound can lie far above the hull and still keep, since its bonds change only over high barriers.", "The groups are judged by their atoms' distances, and leave out bonds to metals.", "A label such as H1 counts that element's sites, in the structure's order.", "Our list of phases has no other structure of this formula, so none was compared.", "Without a U, the gap in r²SCAN+rVV10 of a compound with moments on an open d shell can be several times too narrow.", "r²SCAN+rVV10 can choose the wrong magnetic order, or give one to a crystal that really has none."], "caution": "Some of these results are doubtful; see the notes after them.", "structure": {"cell": {"a": 4.904, "b": 6.287, "c": 12.21, "alpha": 76.31, "beta": 85.35, "gamma": 85.59}, "sites": [["Ni", "1a", 0, 0, 0], ["H", "2i", 0.091, 0.6109, 0.0666], ["H", "2i", 0.1274, 0.0904, 0.1835], ["H", "2i", 0.2717, 0.6537, 0.9552], ["H", "2i", 0.3509, 0.3461, 0.2209], ["H", "2i", 0.4046, 0.0267, 0.1206], ["H", "2i", 0.4252, 0.1065, 0.6583], ["C", "2i", 0.0513, 0.7851, 0.614], ["C", "2i", 0.0982, 0.5236, 0.4538], ["C", "2i", 0.1279, 0.3952, 0.3734], ["C", "2i", 0.2625, 0.6991, 0.4428], ["C", "2i", 0.3125, 0.3239, 0.8261], ["C", "2i", 0.3235, 0.4432, 0.2836], ["C", "2i", 0.4498, 0.7542, 0.3513], ["C", "2i", 0.4797, 0.624, 0.2722], ["O", "2i", 0.0507, 0.9081, 0.6769], ["O", "2i", 0.1906, 0.482, 0.8587], ["O", "2i", 0.2332, 0.7079, 0.0236], ["O", "2i", 0.2256, 0.1077, 0.1095], ["O", "2i", 0.2388, 0.8223, 0.5223], ["O", "2i", 0.2712, 0.1222, 0.8661]], "relaxed_in": "r²SCAN+rVV10", "before_relaxation": {"source": "a measured one from the Crystallography Open Database", "space_group": "P-1", "cell": {"a": 5.011, "b": 6.526, "c": 12.305, "alpha": 76.87, "beta": 84.99, "gamma": 87.62}, "sites": [["Ni", "1a", 0, 0, 0], ["H", "2i", 0.1403, 0.6433, 0.0621], ["H", "2i", 0.1448, 0.0862, 0.1675], ["H", "2i", 0.2461, 0.6713, 0.9637], ["H", "2i", 0.3534, 0.3617, 0.2349], ["H", "2i", 0.361, 0.0215, 0.1241], ["H", "2i", 0.4444, 0.1302, 0.6553], ["C", "2i", 0.0455, 0.7815, 0.6121], ["C", "2i", 0.0984, 0.5242, 0.4539], ["C", "2i", 0.1327, 0.3984, 0.3747], ["C", "2i", 0.2628, 0.6977, 0.4425], ["C", "2i", 0.3097, 0.3218, 0.8248], ["C", "2i", 0.3271, 0.447, 0.2862], ["C", "2i", 0.4516, 0.7517, 0.3529], ["C", "2i", 0.4837, 0.6242, 0.2741], ["O", "2i", 0.0426, 0.9005, 0.6745], ["O", "2i", 0.1938, 0.4726, 0.8574], ["O", "2i", 0.2198, 0.7221, 0.0153], ["O", "2i", 0.2326, 0.0946, 0.1106], ["O", "2i", 0.235, 0.8198, 0.5219], ["O", "2i", 0.2681, 0.1274, 0.8655]]}}, "values": {"formation_energy_eV_per_atom": -0.666, "energy_above_hull_meV_per_atom": 132, "cohesive_energy_eV_per_atom": 5.31, "band_gap_eV": 1.78, "gap_is_direct": true, "least_direct_gap_eV": 1.78, "density_g_per_cm3": 2.08, "volume_Å3_per_atom": 8.87, "magnetic_order": "ferromagnetic", "kind_of_order_is_decided_in_this_method": false, "net_moment_μB_per_formula_unit": 2.0, "covalent_groups_of_non_metals_per_formula_unit": {"H2O": 4, "C16H4O8": 1}, "dimensions_of_bonding": 1, "is_polar": false, "nearest_neighbours_Å": {"H–O": 0.97, "H–C": 1.08, "C–O": 1.21, "C–C": 1.38, "Ni–O": 2.06}, "neighbours": {"Ni": "6 O at 2.06 Å [NiO₆ octahedron]", "H1": "1 O at 0.99 Å, facing 1 O at 1.66 Å (O–H···O 163°)", "H2, H3 and H5": "1 O at 0.97 to 0.98 Å, facing 1 O at 1.78 to 1.86 Å (O–H···O 151 to 177°)", "H4 and H6": "1 C at 1.08 to 1.09 Å", "C1": "2 O at 1.21 and 1.38 Å and 1 C at 1.46 Å", "C2 and C3": "3 C at 1.39 to 1.46 Å", "C4": "1 O at 1.37 Å and 2 C at 1.38 and 1.39 Å", "C5": "2 O at 1.25 and 1.27 Å (126° apart) and 1 C at 1.50 Å", "C6 and C7": "1 H at 1.08 to 1.09 Å and 2 C at 1.38 to 1.40 Å (C–C–C 119°)", "C8": "3 C (1 at 1.39, 1 at 1.40 and 1 at 1.50 Å)", "O1 and O2": "1 C at 1.21 to 1.25 Å", "O3 and O4": "2 H at 0.97 to 0.99 Å (103 to 107° apart) and 1 Ni at 2.06 Å", "O5": "2 C at 1.37 and 1.38 Å (123° apart)", "O6": "1 C at 1.27 Å and 1 Ni at 2.06 Å (C–O–Ni 126°)"}, "lowest_mixture_of_other_formulas": [{"formula": "H2O", "space_group": "R-3", "share_of_atoms": 0.439, "formation_energy_eV_per_atom": -1.067, "structure_is_from": "the Materials Project"}, {"formula": "C", "share_of_atoms": 0.329}, {"formula": "NiCO3", "space_group": "R-3c", "share_of_atoms": 0.122, "formation_energy_eV_per_atom": -1.456, "structure_is_from": "the Materials Project"}, {"formula": "CO2", "space_group": "Pa-3", "share_of_atoms": 0.11, "formation_energy_eV_per_atom": -1.384, "structure_is_from": "the Materials Project"}], "energy_above_that_mixture_meV_per_atom": 132}, "measured": ["Measured at 298 K: a = 5.011 Å, b = 6.526 Å, c = 12.305 Å, α = 76.87°, β = 84.99° and γ = 87.62° (Feller et al., Inorganic chemistry, 2007; COD 4339552). The relaxed volume is 6.8% smaller. In the measured cell, the relaxed fractional coordinates put every atom but H within 0.15 Å of its measured place, and every H within 0.33 Å. A measured place of H is often rough, above all where it was found with X-rays, which hardly see H and put it too near the atom that it is bonded to.", "Measured: volume 9.52 Å³/atom (298 K, diffraction)."], "notes_on_the_results": {"notes": ["DFT reaches this structure both by itself and after a learned potential has taken the relaxation's first steps. No distortion of lower symmetry was looked for, except any that an order of spins or orbitals brings, so the crystal may be unstable against one.", "Another state ties with parallel spins, which are shown by convention.", "The lowest orders that were compared lie within 1 meV per magnetic atom of each other, so in this method the crystal would order only below about 10 K, if at all, unless other pairs of spins couple more strongly.", "Its volume ends 7% smaller than in the measured structure from which it began. The calculation leaves out thermal and zero-point expansion.", "The strongest bonds, judged by their lengths, form chains, and the shortest contact between those is H–O at 1.78 Å. Between atoms other than H it is O–O at 2.75 Å.", "The formation energy is relative to ferromagnetic fcc Ni, H₂ molecules, graphite and O₂ molecules.", "The magnetic order is undecided, since the lowest states are too close to rank with confidence.", "The band gap is direct, at Γ. Both edges of the gap belong to the minority spin. The valence bands are as high at the zone-boundary point k = (0, 0, 0.5), to within 0.01 eV. Here k is in the reciprocal axes of the conventional cell."]}, "run_times": {"relaxation_and_ground_state": ["The learned potential PET-OMat, first guess at the structure, which DFT may not use (41 atoms): 25 s on 4 vCPUs (AMD EPYC).", "r²SCAN+rVV10 single point, 17 runs: from 6 s (41 atoms, 24 k-points, light settings) to 16 s (82 atoms, 12 k-points, spin-polarised, light settings) on 16 vCPUs (AMD EPYC), summing to 2.9 min.", "r²SCAN+rVV10 relaxation, 6 runs (spin-polarised): from 20 s (41 atoms, 30 k-points, 2 steps) to 60 s (82 atoms, 64 k-points, 2 steps) on 16 vCPUs (AMD EPYC), summing to 3.6 min.", "r²SCAN+rVV10 single point with band energies, 2 runs (41 atoms, 128 k-points, spin-polarised): 42 s (bands at 29 k-points) and 44 s (bands at 130 k-points) on 16 vCPUs (AMD EPYC).", "Together these used 2.2 vCPU-hours."]}}